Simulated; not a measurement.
{"formula": "K4ReO5", "space_group": "I4", "property": "magnetic ground state among collinear orders", "method": {"name": "r²SCAN", "program": "dft", "known_error": "On insulators without a U in our tests, it told rightly whether a magnet has a net moment or is an antiferromagnet in 124 of 135, missed measured ordered moments by 0.4 μB on average, and gave an order to 9 of 22 that really have none. Its competing phases and elements may have used any of our builds. Put on one zero, their energies agreed within 0.13 meV per atom in nine of ten, but about one magnetic run in fifty ended in another state."}, "notes": ["The moments are spins alone, and a site's is that within a sphere whose radius is about 0.4 of its atom's shortest bond. That holds only a third to three quarters of a 4d or 5d ion's spin.", "A label such as O2 counts that element's sites, in the structure's order.", "The values with spin–orbit coupling rest on a further run, with no atom moved and the spins started along c. All the others leave it out.", "The magnetic orders were compared without spin–orbit coupling, which is strong on Re, and can change which is lowest."], "caution": "Some of these results are doubtful; see the notes after them.", "structure": {"cell": {"a": 7.892, "c": 5.659}, "sites": [["K", "8c", 0.0945, 0.3018, 0], ["Re", "2a", 0, 0, 0.4541], ["O", "2a", 0, 0, 0.1428], ["O", "8c", 0.0742, 0.2208, 0.5418]], "relaxed_in": "r²SCAN", "starting_structure": "a calculated one from the Alexandria database"}, "values": {"magnetic_order": "ferromagnetic", "kind_of_order_is_decided_in_this_method": true, "net_moment_μB_per_formula_unit": 1.0, "magnetisation_T": 0.066, "site_moments_μB": {"Re": 0.35, "O2": 0.05}, "with_spin_orbit": {"sizes_of_spin_moments_μB": {"Re": 0.33}, "net_spin_moment_μB_per_formula_unit": 0.96}, "without_it_on_the_same_k_points": {"sizes_of_spin_moments_μB": {"Re": 0.35}, "net_spin_moment_μB_per_formula_unit": 1.0}, "list_of_orders": [{"order": "parallel spins", "energy_meV_per_magnetic_atom": 0}, {"order": "spins opposed in all of the Re–Re pairs at 5.66 Å and half at 6.26 Å", "energy_meV_per_magnetic_atom": 1.0}, {"order": "spins opposed in none of the Re–Re pairs at 5.66 Å and half at 6.26 Å", "energy_meV_per_magnetic_atom": 1.3}, {"order": "spins opposed in none of the Re–Re pairs at 5.66 Å and all at 6.26 Å", "energy_meV_per_magnetic_atom": 1.5}]}, "ground_state": {"method": "r²SCAN", "program": "dft", "energy_above_hull_meV_per_atom": 50}, "notes_on_the_results": {"notes": ["By their coarse meshes of k-points, the list's energies can be several meV off.", "This is the lowest state found from five collinear starts. The list's distances and energies, per Re, are from rougher runs with fewer k-points, on the structure relaxed from parallel spins. With the full k-points, and relaxed only where that promised a gain, the best other state lies 1.0 meV per Re higher. The list leaves out the state without moments, which lies at +309.", "Without a U, the gap in r²SCAN of a compound with moments on an open d shell can be several times too narrow."]}}